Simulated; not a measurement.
{"formula": "ScZrCo2", "space_group": "Fm-3m", "property": "magnetocrystalline anisotropy and orbital moments", "method": {"name": "r²SCAN with spin–orbit coupling, by second variation with a local stand-in for r²SCAN's exchange–correlation kernel in the spins' response", "program": "dft", "known_error": "We haven't tested its orbital moments against measurements."}, "notes": ["Orbital moments are means over a site's atoms, within atomic spheres, in second variation, and positive where parallel to the atom's spin.", "The finest k-mesh has 729 points, with 48 empty bands and a smearing of 0.1 eV.", "The remaining notes are on the crystal's structure and ground state.", "r²SCAN can give a metal moments that are too large, or that the real one lacks, and can choose the wrong order."], "values": {"anisotropy_constant_MJ_per_m3": null, "spin_magnetisation_T": 0.22, "orbital_moments_μB": {"spins along a": {"Sc": -0.009, "Zr": -0.006, "Co": 0.042}}}, "structure": {"cell": {"a": 6.346}, "sites": [["Sc", "4a", 0, 0, 0], ["Zr", "4b", 0.5, 0.5, 0.5], ["Co", "8c", 0.25, 0.25, 0.25]], "relaxed_in": "r²SCAN", "starting_structure": "a calculated one from the Materials Project"}, "ground_state": {"method": "r²SCAN", "program": "dft", "energy_above_hull_meV_per_atom": 0, "magnetic_order": "ferromagnetic"}, "notes_on_the_results": {"notes": ["Spin–orbit coupling is added to the collinear state by second variation. In r²SCAN the spin moments within atomic spheres are Sc −0.29, Zr −0.31, Co 1.30 μB.", "The crystal and its order are cubic, so to second order in the coupling no direction is favoured. The fourth-order constant that is left isn't calculated. In a metal it is usually some hundredths of a MJ/m³, but can be much more where an atom has a large orbital moment."]}, "run_times": {"this_property": ["r²SCAN single point with force-theorem magnetic anisotropy (4 atoms, 9×9×9 k-mesh, spin-polarised): 18 s on 4 vCPUs (AMD EPYC)."]}}